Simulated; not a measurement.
{"formula": "AmCmZr2O7", "space_group": "Imma", "property": "magnetic ground state among collinear orders", "method": {"name": "r²SCAN", "program": "dft", "known_error": "On compounds of Ce, Yb and the actinides in our tests, it told rightly whether a magnet has a net moment or is an antiferromagnet in 29 of 41, and gave moments to 30 of 43 that have no magnetic order."}, "notes": ["The moments are spins alone, and a site's is that within a sphere whose radius is about 0.4 of its atom's shortest bond.", "A label such as O1 counts that element's sites, in the structure's order.", "The values with spin–orbit coupling rest on a further run, with no atom moved and the spins started along c. All the others leave it out.", "Nearly all the compounds of Am and Cm from which the hull is built are copies of like elements' compounds, so a missing competing phase is likelier than usual.", "A partly filled 5f shell has several states in r²SCAN, and a calculation can end in one that is up to 0.1 eV per atom above the lowest, with another gap and another ranking of the magnetic orders. In our tests against measurement, r²SCAN bound trivalent americium too weakly, by about 0.8 eV for each Am atom, and tetravalent by 0.4. So it can make americium divalent where it really isn't.", "The moments on americium are the spins alone, without the orbital moment. In trivalent americium, the usual kind, the orbital moment cancels the spin, so americium may really have no moment.", "r²SCAN puts the filled 5f levels of americium too high and the empty ones too low, so the real gap may be much wider than r²SCAN's, as it was by 1.5 to 2 eV in our tests of three dioxides.", "With spin–orbit coupling a gap in r²SCAN is usually too narrow, so it needn't be nearer the real one than the gap without."], "caution": "Some of these results are doubtful; see the notes after them.", "structure": {"cell": {"a": 7.549, "b": 7.538, "c": 10.669}, "sites": [["Am", "4a", 0, 0, 0], ["Cm", "4c", 0.25, 0.25, 0.25], ["Zr", "4b", 0, 0, 0.5], ["Zr", "4d", 0.25, 0.25, 0.75], ["O", "4e", 0, 0.25, 0.124], ["O", "4e", 0, 0.25, 0.4149], ["O", "4e", 0, 0.25, 0.8358], ["O", "16j", 0.2097, 0.0392, 0.6254]], "relaxed_in": "r²SCAN", "starting_structure": "a guess, made by putting other elements into another crystal's structure, with its cell estimated from like compounds, by learned potentials and a fit to DFT's volumes"}, "values": {"magnetic_order": "ferrimagnetic", "kind_of_order_is_decided_in_this_method": true, "net_moment_μB_per_formula_unit": 1.0, "magnetisation_T": 0.077, "site_moments_μB": {"Am": -5.4, "Cm": 6.38, "O1": 0.04}, "with_spin_orbit": {"sizes_of_spin_moments_μB": {"Am": 5.23, "Cm": 6.2}, "net_spin_moment_μB_per_formula_unit": 0.98}, "without_it_on_the_same_k_points": {"sizes_of_spin_moments_μB": {"Am": 5.4, "Cm": 6.38}, "net_spin_moment_μB_per_formula_unit": 1.0}, "list_of_orders": [{"order": "the ground state's order (spins opposed in none of the Am–Am pairs at 3.77 Å, all of the Am–Cm pairs at 3.77 Å and none of the Cm–Cm pairs at 6.53 Å)", "energy_meV_per_magnetic_atom": -10.3}, {"order": "spins opposed in none of the Am–Am pairs at 3.77 Å, half of the Am–Cm pairs at 3.77 Å and all of the Cm–Cm pairs at 6.53 Å", "energy_meV_per_magnetic_atom": -8.8}, {"order": "spins opposed in none of the Am–Am pairs at 3.77 Å, half of the Am–Cm pairs at 3.77 Å and none of the Cm–Cm pairs at 6.53 Å", "energy_meV_per_magnetic_atom": -8.6}, {"order": "spins opposed in all of the Am–Am pairs at 3.77 Å, half of the Am–Cm pairs at 3.77 Å and all of the Cm–Cm pairs at 6.53 Å", "energy_meV_per_magnetic_atom": -6.1}, {"order": "parallel spins", "energy_meV_per_magnetic_atom": 0}]}, "ground_state": {"method": "r²SCAN", "program": "dft", "energy_above_hull_meV_per_atom": 1}, "notes_on_the_results": {"notes": ["By their coarse meshes of k-points, the list's energies can be several meV off.", "Spins are opposed in all of the Am–Cm pairs at 3.77 Å and in none of the Cm–Cm pairs at 3.77 Å.", "This is the lowest state found from 11 collinear starts. The list's distances and energies, per Am or Cm atom, are from rougher runs with fewer k-points, on the structure relaxed from parallel spins. With the full k-points, and relaxed only where that promised a gain, this state lies 10.3 meV per Am or Cm atom below parallel spins. Relaxing this order promised next to no gain, so its structure is the one to which the parallel start relaxed. The list leaves out further states, from −8.0 up."]}}